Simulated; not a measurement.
{"property": "binding of a point defect to a dislocation", "host": "GaSb", "host_structure": "zinc-blende", "dislocation": "30° Shockley partial", "burgers_vector": "1/6⟨112⟩, 2.50 Å long", "line": "⟨110⟩", "glide_plane": "{111}", "core": "Ga core", "form": "glide set, with its core atoms paired along the line", "defect": "Te in place of Sb", "series": ["Substitutes for Sb, and its vacancy, at the 30° Shockley partial (Ga core) in GaSb, by defect", "Te in place of Sb at the dislocations of GaSb, by dislocation"], "definition": "The defect's energy in the perfect crystal less that at its best place found at the core, each over the same cell without it, so that a positive value means attraction. The defect is defined by the atoms added and removed, and may take any shape. The main value has the Fermi level at the middle of each method's own gap, and on each side the charge that HSE06 makes stable there, among those found. The cores' own bands keep their filling.", "cell": "A periodic cell of 576 atoms, 17.3 Å long along the line, has two straight dislocations of opposite sign, joined by a ribbon of intrinsic stacking fault. Each lies 21 Å from the nearest other, and the cell was strained to cancel its mean stress, except along the line. The two cores are chemically unlike, and can carry opposite charges, which shifts each one's electrostatic potential. One dislocation takes the defect.", "method": "Plane-wave PAW DFT in our DFT code, at 0 K, with no vibrations or spin–orbit coupling. Every run has a cutoff of 330 eV (the middle of its fade, and below the program's default for many elements), with our DFT code's larger frozen core for Sb, and Gaussian smearing of 0.01 eV. r²SCAN relaxed the structures, at its own lattice. The values in HSE06 and a dielectric-dependent r²SCAN hybrid (6.4% exact exchange, which is 1/ε∞ in r²SCAN) are single points on those. Each supercell's energy follows our DFT code's search for lower electronic states, magnetic ones included. The reference is a perfect supercell of 576 atoms with the same length along the line. Forces are under 0.02 eV/Å, at the k-point (¼, ¼, ¼). Charged cells have Kumagai and Oba's correction, with r²SCAN's static permittivity (a mean of 16.8), and the two cells are aligned by the potential at the atoms farthest from the cores. A charge counts only where our own test finds its carriers bound to the defect, and not spread through the cell or along a core. A carrier that only a hybrid's own relaxation would trap is missed.", "search": "At the core the learned potential PET-MAD made 68 relaxations, from unlike sites and from random leaps. At each charge of the main search another learned potential relaxed 48 starts. DFT relaxed 15 structures: the lowest of those and some sites picked for their strain or bonding, and at other charges its own lowest and some with a bond opened. The perfect crystal was searched likewise, with 3 in DFT.", "known_errors": "This kind of calculation missed its small check against measurements. In Si, r²SCAN binds neutral O 44% and neutral B 90% more strongly than measured, and neutral Au 53% more weakly, though measurements average over sites. A weaker check of sites, mostly against images of nitride alloys, passed with 9 of 10: in eight cases in GaN, AlN and diamond (four from one experiment) r²SCAN puts the solute on the observed side of the core, as its size alone would, and in GaN it picks the dislocation that gathers more Al, but not the one that gathers more Mg. Binding energies in other hosts, and the charge levels, are unchecked. In 15 repeats, a cell with 1.8 times the atoms changed r²SCAN's binding by 0.025 eV (3%) on average, and by up to 0.08 eV (20%) for a charged dopant in GaAs. In 5, a longer line changed it by 0.016 eV (1%) on average. In 29 random cases, two searches from different seeds, one twice as wide and neither with exchanges of atoms, gave main values within 0.05 eV in 25. For a vacancy and an interstitial in SiC they differed by 0.6 and 0.7 eV (19 and 66%). In 6 cases the energy at some charge differed by over 0.1 eV, so the other charges and the levels are less sure. On 67 bindings in 14 semiconductors, r²SCAN in VASP differed by 0.024 eV (2%) on average, and at most by 0.18 eV (43%), for Cu in InP. That leaves out five in which VASP ended in another spin state, and those in which it gave no value. In 58 tests of r²SCAN, PBEsol and RPBE on small cells, these settings gave forces within 0.5% of those at 600 eV with the default cores.", "doubts": ["A charged defect's binding here includes the electrostatic potential of a charged line, which depends on the distance to the other core, and in a real crystal on its screening.", "Some of these results are doubtful; see the notes after them."], "charge": {"at_the_core": 1, "in_the_perfect_crystal": 1}, "binding_energy_eV": {"r²SCAN": 0.3, "HSE06": 0.3, "dielectric-dependent r²SCAN hybrid": 0.31}, "agreement": "All find attraction. They span 0.01 eV, or 3% of their mean size.", "by_charge": {"+1": {"r²SCAN at the core": "4 Ga at 2.70–2.81 Å, 0.0 μB", "r²SCAN in the perfect crystal": "4 Ga at 2.76 Å, 0.0 μB", "binding_eV": {"r²SCAN": 0.3, "HSE06": 0.3}}, "0": {"r²SCAN at the core": "leaves electrons in a band", "r²SCAN in the perfect crystal": "leaves electrons in a band"}, "−1": {"r²SCAN at the core": "leaves electrons in a band", "r²SCAN in the perfect crystal": "leaves electrons in a band"}}, "charge_levels": {"about": "Transitions between the charges that count, in eV above the perfect crystal's valence edge, so with no shallow, hydrogen-like ones. HSE06 has only the charges that r²SCAN makes stable in or near its gap, at the core or in the crystal. The core's are given only within the window in which the clean core stays neutral, as judged by the clean array's bands and by opening a bond to trap two carriers.", "r²SCAN": {"crystal's_gap": 0.42, "in_the_perfect_crystal": "none found", "window": [0.09, 0.36], "at_the_core": "none found", "binding_eV_with_the_Fermi_level_at_the_window's_ends": [0.3, 0.3]}, "HSE06": {"crystal's_gap": 0.78, "in_the_perfect_crystal": "none found", "window": [0.1, 0.69], "at_the_core": "none found", "binding_eV_with_the_Fermi_level_at_the_window's_ends": [0.3, 0.3]}}, "by_place": {"about": "r²SCAN's binding at each unlike place that it relaxed, with the charge +1 there and in the perfect crystal.", "columns": ["x from the core's middle (Å)", "y", "the clean site's volume (% over the crystal's)", "nearest atoms", "binding (eV)"], "rows": [[2.4, -0.6, 1.1, "4 Ga at 2.70–2.81 Å", 0.3], [0.0, 3.2, 0.3, "4 Ga at 2.72–2.75 Å", 0.29], [0.1, 3.1, 0.5, "4 Ga at 2.70–2.80 Å", 0.29], [2.2, -0.5, 9.8, "4 Ga at 2.78–2.84 Å", 0.25], [-2.1, -0.5, 9.3, "4 Ga at 2.77–2.85 Å", 0.25], [-1.2, 6.7, -2.5, "4 Ga at 2.70–2.76 Å", 0.13], [-0.5, -4.0, 3.8, "4 Ga at 2.71–2.94 Å", 0.09], [9.5, -11.2, 0.1, "4 Ga at 2.76–2.77 Å", -0.01, "between the dislocations"]]}, "structures_in_r²SCAN": {"about": "Of the main states. Atoms are given in Å from the guest, with z along the line, and at the core y normal to {111}. The crystal's nearest neighbours are 2.66 Å apart. A Löwdin charge depends on its basis, and suits only a comparison of the two places.", "clean_core": {"period_ang": 8.67, "in_8.67_ang_of_line": {"rings_of_3_4_5_or_7_atoms": {"5": 3}, "atoms_without_their_four_usual_neighbours": {"Ga bonded to 1 Ga and 3 Sb": 2}}, "shortest_and_longest_bonds_ang": {"Ga–Sb": [2.61, 2.76], "Ga–Ga": [2.51, 2.51]}, "least_and_greatest_bond_angle_deg": [87, 130]}, "at_the_core": {"ang_from_the_core's_middle": 2.5, "side": "away from the extra half-plane (stretched)", "clean_site's_Voronoi_volume_percent_over_the_crystal's": 1.1, "clean_site's_neighbours": {"Ga": 4}, "electron's_potential_energy_at_the_clean_site_over_the_far_atoms'_eV": 0.27, "nearest_atoms": "4 Ga at 2.70–2.81 Å", "ang_off_its_site": 0.04, "host_atoms_that_moved_over_0.3_bonds": 0, "Lowdin_charge_e": 0.25, "moment_added_to_the_cell_muB": 0.0, "charge_correction_eV": 0.04, "atoms": ["Te 0.00 0.00 0.00", "Ga -2.36 1.19 -0.56", "Ga 1.24 0.91 -2.27", "Ga -0.42 -2.73 -0.46", "Ga 1.12 1.01 2.37", "Sb 0.83 -3.51 1.76", "Ga -2.40 1.17 -3.07", "Sb 3.56 0.02 2.10", "Sb 1.32 3.58 -1.95", "Sb -0.29 0.07 -4.31", "Sb 3.68 -0.01 -2.27", "Sb -2.34 3.67 0.41", "Sb -0.31 0.08 4.40", "Sb 0.86 -3.53 -2.65", "Sb -4.46 0.08 0.74", "Ga 0.12 4.55 0.24", "Sb 1.30 3.66 2.41", "Sb -3.00 -3.41 -0.92", "Ga 3.38 -2.65 1.83", "Ga -0.46 -2.57 3.92"]}, "in_the_perfect_crystal": {"nearest_atoms": "4 Ga at 2.76 Å", "ang_off_its_site": 0.0, "host_atoms_that_moved_over_0.3_bonds": 0, "Lowdin_charge_e": 0.28, "moment_added_to_the_cell_muB": 0.0, "charge_correction_eV": 0.04, "atoms": ["Te 0.00 0.00 0.00", "Ga 2.60 0.92 0.00", "Ga -1.30 0.92 2.26", "Ga -1.30 0.92 -2.26", "Ga 0.00 -2.76 0.00", "Sb -3.78 -0.01 2.16", "Sb -1.25 3.56 2.16", "Sb -3.78 -0.01 -2.16", "Sb -1.25 3.56 -2.16", "Sb 0.02 -0.01 -4.35", "Sb 0.02 -0.01 4.35", "Sb 1.27 -3.54 2.19", "Sb -2.53 -3.54 0.00", "Sb 2.50 3.56 0.00", "Sb 3.76 -0.01 2.19", "Sb 3.76 -0.01 -2.19", "Sb 1.27 -3.54 -2.19"]}}, "notes_on_the_results": {"doubts": ["Our DFT code warned of gap_may_close in HSE06 and the dielectric-dependent r²SCAN hybrid."]}, "run_times": ["r²SCAN relaxation of the host alone in the dipole's cell, with a search for lower electronic states, in our DFT code (576 atoms): 65 s on one H100.", "a search of a defect's sites and shapes, with the learned potential PET-MAD, 2 runs (576 atoms): 174 to 181 s each on 16 vCPUs (AMD EPYC).", "r²SCAN relaxation of the defect in the dipole's cell, with a search for lower electronic states, in our DFT code, 15 runs (576 atoms): 62 to 164 s each on one H100.", "relaxations with a learned potential, and not DFT, 6 runs (576 atoms): 2 to 9 s each on one shared H100.", "HSE06 single point of the defect in the dipole's cell, with a search for lower electronic states, in our DFT code, 2 runs (576 atoms): 161 to 166 s each on one H100.", "HSE06 single point of the host alone in the dipole's cell, with a search for lower electronic states, in our DFT code (576 atoms): 136 s on one H100.", "r²SCAN relaxation of carriers that the clean core traps, in the dipole's cell, with a search for lower electronic states, in our DFT code, 2 runs (576 atoms): 66 to 72 s each on one H100.", "HSE06 single point of carriers that the clean core traps, in the dipole's cell, with a search for lower electronic states, in our DFT code (576 atoms): 133 s on one H100.", "dielectric-dependent r²SCAN hybrid single point of the defect in the dipole's cell, with a search for lower electronic states, in our DFT code (576 atoms): 183 s on one H100.", "dielectric-dependent r²SCAN hybrid single point of the host alone in the dipole's cell, with a search for lower electronic states, in our DFT code (576 atoms): 178 s on one H100.", "r²SCAN relaxation of the host alone in the perfect supercell, with a search for lower electronic states, in our DFT code (576 atoms): 57 s on one H100.", "r²SCAN relaxation of the defect in the perfect supercell, with a search for lower electronic states, in our DFT code, 3 runs (576 atoms): 64 to 129 s each on one H100.", "HSE06 single point of the defect in the perfect supercell, with a search for lower electronic states, in our DFT code (576 atoms): 163 s on one H100.", "HSE06 single point of the host alone in the perfect supercell, with a search for lower electronic states, in our DFT code (576 atoms): 136 s on one H100.", "dielectric-dependent r²SCAN hybrid single point of the defect in the perfect supercell, with a search for lower electronic states, in our DFT code (576 atoms): 189 s on one H100.", "dielectric-dependent r²SCAN hybrid single point of the host alone in the perfect supercell, with a search for lower electronic states, in our DFT code (576 atoms): 161 s on one H100."]}